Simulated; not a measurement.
{"formula": "HfVInC", "space_group": "P-6m2", "property": "electric field gradients and quadrupole couplings", "method": {"name": "r²SCAN", "program": "dft", "known_error": "In our tests on 74 crystals, none a known magnet or with a U, 83 quadrupole couplings lay typically 10% from the measured ones, but small ones can be far off, and in four salts with nearly degenerate d orbitals Fe's Mössbauer splittings were mostly 1.6 to 3 times too large."}, "notes": ["The gradients are for atoms at rest. Vzz is the tensor's principal value of largest size. A coupling is the size of eQVzz/h, for the isotope's tabulated quadrupole moment Q (Stone, IAEA, INDC(NDS)-0833, 2021). A site's number counts its element's sites in the structure's order.", "Spin–orbit coupling is left out, which can move the gradients at and beside Hf and In. In our tests it moved some heavy elements' by next to nothing, and Bi's in Bi₂Se₃ by over half.", "The gradients are those of the magnetic state, whose order, uneven filling of the orbitals or slight distortion can give a site a gradient or an asymmetry that the structure's symmetry forbids. Where it makes a site's atoms differ, the largest is given. An NQR line leaves out the hyperfine field of that order, which would split it.", "The remaining notes are on the crystal's structure and ground state.", "r²SCAN can give a metal moments that are too large, or that the real one lacks, and can choose the wrong order."], "caution": "Some of these results are doubtful; see the notes after them.", "values": {"sites": {"Hf": {"Vzz_1e21_V_per_m2": 14.9, "asymmetry": 0.0, "isotope": "177Hf", "quadrupole_coupling_size_MHz": 1217, "highest_NQR_line_MHz": 261}, "V": {"Vzz_1e21_V_per_m2": 0.2, "asymmetry": 0.0, "isotope": "51V", "quadrupole_coupling_size_MHz": 0.25, "highest_NQR_line_MHz": 0.054}, "In1": {"Vzz_1e21_V_per_m2": -23.6, "asymmetry": 0.0, "Vzz_axis": "along c", "isotope": "115In", "quadrupole_coupling_size_MHz": 440, "highest_NQR_line_MHz": 73.3}, "In2": {"Vzz_1e21_V_per_m2": -23.3, "asymmetry": 0.0, "Vzz_axis": "along c", "isotope": "115In", "quadrupole_coupling_size_MHz": 434, "highest_NQR_line_MHz": 72.4}, "C": {"Vzz_1e21_V_per_m2": 0.07, "asymmetry": 0.0}}}, "structure": {"cell": {"a": 3.183, "c": 14.156}, "sites": [["Hf", "2g", 0, 0, 0.3218], ["V", "2h", "1/3", "2/3", 0.162], ["In", "1a", 0, 0, 0], ["In", "1d", "1/3", "2/3", 0.5], ["C", "2i", "2/3", "1/3", 0.2325]], "relaxed_in": "r²SCAN", "starting_structure": "a calculated one from the Open Quantum Materials Database"}, "ground_state": {"method": "r²SCAN", "program": "dft", "energy_above_hull_meV_per_atom": 76, "magnetic_order": "antiferromagnetic"}, "notes_on_the_results": {"notes": ["By Löwdin's projections, In1's p orbital along the axis of Vzz holds 1.04 electrons, and the two across it 0.65 each on average; In2's p orbital along the axis of Vzz holds 1.04 electrons, and the two across it 0.64 each on average. These counts move charge from anions to cations, so they compare only between sites with like neighbours, and to about 0.03 electron. In our tests such counts followed large changes of a gradient, but not always those of about 10%.", "At Hf, V and C, a coarser mesh of k-points may change the gradient by up to a quarter, or by 0.04 × 10²¹ V/m² where it is small."]}, "run_times": {"this_property": ["r²SCAN single point with electric field gradients, 2 runs (16 atoms, spin-polarised): 67 s (512 k-points) and 2.6 min (1,200 k-points) on 16 vCPUs (Intel Xeon).", "r²SCAN single point (16 atoms, 512 k-points, spin-polarised): 71 s on 16 vCPUs (Intel Xeon).", "Together these used 79 vCPU-minutes."]}}